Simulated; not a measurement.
{"formula": "LiNb7O12", "space_group": "P2_1/c", "property": "magnetic ground state among collinear orders", "method": {"name": "r²SCAN", "program": "dft", "known_error": "On insulators without a U in our tests, it told rightly whether a magnet has a net moment or is an antiferromagnet in 124 of 135, missed measured ordered moments by 0.4 μB on average, and gave an order to 9 of 22 that really have none. Its competing phases and elements may have used any of our builds. Put on one zero, their energies agreed within 0.13 meV per atom in nine of ten, but about one magnetic run in fifty ended in another state."}, "notes": ["The moments are spins alone, and a site's is that within a sphere whose radius is about 0.4 of its atom's shortest bond.", "A label such as Nb3 counts that element's sites, in the structure's order."], "caution": "Some of these results are doubtful; see the notes after them.", "structure": {"cell": {"a": 10.697, "b": 9.539, "c": 10.217, "beta": 104.02}, "sites": [["Li", "4e", 0.4177, 0.0734, 0.0306], ["Nb", "4e", 0.0026, 0.61, 0.6585], ["Nb", "4e", 0.1406, 0.6319, 0.9628], ["Nb", "4e", 0.1568, 0.1249, 0.6164], ["Nb", "4e", 0.2768, 0.1212, 0.4062], ["Nb", "4e", 0.2856, 0.6223, 0.2499], ["Nb", "4e", 0.4082, 0.6246, 0.0394], ["Nb", "4e", 0.4261, 0.1225, 0.6917], ["O", "2a", 0, 0, 0], ["O", "2c", 0, 0, 0.5], ["O", "4e", 0.0071, 0.2295, 0.6767], ["O", "4e", 0.1309, 0.748, 0.128], ["O", "4e", 0.1374, 0.507, 0.7838], ["O", "4e", 0.1414, 0.0092, 0.7881], ["O", "4e", 0.141, 0.2494, 0.9467], ["O", "4e", 0.2768, 0.7531, 0.4138], ["O", "4e", 0.2901, 0.2518, 0.2346], ["O", "4e", 0.4237, 0.0016, 0.8578], ["O", "4e", 0.4201, 0.7487, 0.203], ["O", "4e", 0.4327, 0.2341, 0.5159], ["O", "4e", 0.4298, 0.5021, 0.8665]], "relaxed_in": "r²SCAN", "starting_structure": "a calculated one from the Materials Project"}, "values": {"magnetic_order": "antiferromagnetic", "kind_of_order_is_decided_in_this_method": true, "net_moment_μB_per_formula_unit": 0.0, "site_moments_μB": {"Nb3": [0.05, -0.05], "Nb4": [0.03, -0.03], "Nb5": [0.11, -0.11], "Nb7": [0.14, -0.14]}, "list_of_orders": [{"order": "parallel spins", "energy_meV_per_magnetic_atom": 0}, {"order": "spins opposed in none of the Nb5–Nb7 pairs at 3.88 Å, none of the Nb7–Nb7 pairs at 5.06 Å, none at 5.19 Å and all of the Nb5–Nb5 pairs at 7.25 Å", "energy_meV_per_magnetic_atom": 4.5}, {"order": "spins opposed in all of the Nb5–Nb7 pairs at 3.88 Å, all of the Nb7–Nb7 pairs at 5.06 Å, none at 5.19 Å and none of the Nb5–Nb5 pairs at 7.25 Å", "energy_meV_per_magnetic_atom": 4.9}, {"order": "the ground state's order (spins opposed in all of the Nb5–Nb7 pairs at 3.88 Å, all of the Nb7–Nb7 pairs at 5.06 Å, all at 5.19 Å and all of the Nb5–Nb5 pairs at 7.25 Å)", "energy_meV_per_magnetic_atom": 7.9}]}, "ground_state": {"method": "r²SCAN", "program": "dft", "energy_above_hull_meV_per_atom": 63}, "notes_on_the_results": {"notes": ["By their coarse meshes of k-points, the list's energies can be several meV off.", "Spins are parallel out to 2.91 Å, and opposed in all of the Nb5–Nb7 pairs at 3.86 Å and in all of the Nb7–Nb7 pairs at 5.07 Å. The spins form (100) layers 1.5 to 5.9 Å apart, two up and two down.", "This is the lowest state found from 15 collinear starts. The list's distances and energies, per magnetic atom, are from rougher runs with fewer k-points, on the structure relaxed from parallel spins. With the two compared states relaxed and with the full k-points, this state lies 17.6 meV per magnetic atom below parallel spins. Most of the moment lies outside the spheres of the atoms that count as magnetic, so these energies aren't couplings between those atoms' spins. The list leaves out further states, from +7.9 up. The atoms that count as magnetic here are 2/7 of the Nb.", "This order ends lower than in the list, after a relaxation that shifts atoms by up to 0.08 Å.", "In r²SCAN, a gap as narrow as this crystal's is often half the real one, or less."]}}